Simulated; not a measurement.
{"material": "amorphous SiO₂/largely crystalline HfO₂ with an oxide layer of 50% Ge and 50% Nb", "family": "dipole layers between amorphous silica and largely crystalline hafnia", "design": {"dopant": "Nb", "codopant": "Ge", "share": 50}, "added_cations_1e14_per_cm2": {"Ge": 3.63, "Nb": 3.63}, "method": "Learned potentials made this structure. NEP89 quenched the two films, and PET-MAD relaxed them, and then, with every mass set to 25 u, melted the middle of the stack at 5000 K, held it at 3200 K for 4.5 ps, cooled it to 1400 K in 9 ps and then to 100 K, and relaxed it. r²SCAN at 500 eV (PAW, Γ point, dipole correction) then relaxed it for up to 12 steps, towards 0.12 eV/Å. Atoms tagged 0 stayed where the potentials put them, and those tagged 2 moved as one body. The undoped stacks' and crystalline oxides' values were calculated beforehand in the DFT code, with the same PAW files. A threshold shift is the vacuum step of a blank, which is the same stack with a layer of HfO₂, less this stack's.", "check_against_measurements": "This method missed its check: for six elements, differences between mean shifts were 0.32 V off, where 0.25 was allowed and predicting no change gives 0.44. That supports a large change's direction, and not its size. The other quantities are unchecked. No measured shift was compared for Ge. No measured shift was compared for Nb.", "limits": "There is no silicon channel, gate metal or fixed charge, and the layer was put at the interface by hand. The potentials have no explicit long-range electrostatics. PET-MAD's energies favour large dipoles more than r²SCAN's do, so it probably exaggerates differences between layers. The slab's free faces can set its gap. The melt's height is fixed by an assumed volume for each oxide, which the added thickness mostly repeats.", "note": "This is one small glass. Its step scatters from glass to glass by 0.6 to 1.2 V, depending on the layer, so only the mean of many is a prediction. A state's shares are as the DFT code divides it among the atoms, and another division would give other shares.", "zero_of_the_shifts": "The blank only adds HfO₂ to HfO₂, which should shift nothing, yet its vacuum step lies 0.26 ± 0.05 V from that of the stack with no layer, for an unknown cause. So the zero of these shifts is unsure by about that much, and those from the blank were mostly more negative than the measured ones. This layer's mean shift is negative from the blank and positive from the stack with no layer, so the calculation doesn't show which way it moves a threshold.", "threshold_shift_of_all_cells_V": {"mean": -0.135, "standard_error": 0.064, "cells": 125, "mean_from_the_stack_with_no_layer": 0.124}, "r2SCAN": {"vacuum_step_hafnia_less_silica_eV": -2.211, "slab_gap_eV": 3.738, "highest_filled_state_shares": {"Si": 0.0, "O": 0.95, "Hf": 0.03, "Nb": 0.01, "Ge": 0.01}, "lowest_empty_state_shares": {"Si": 0.01, "O": 0.33, "Hf": 0.02, "Nb": 0.62, "Ge": 0.01}, "threshold_shift_V": -0.191, "largest_force_left_eV_per_angstrom": 0.102, "dopants": {"Ge": {"effective_coordination_number": 3.97, "oxygen_bond_angstrom": 1.743, "share_of_its_oxygens_on_Si": 0.44, "share_of_its_oxygens_on_Hf": 0.25}, "Nb": {"effective_coordination_number": 4.61, "oxygen_bond_angstrom": 1.917, "share_of_its_oxygens_on_Si": 0.35, "share_of_its_oxygens_on_Hf": 0.24}}, "Si_O_Si_bridges": 41, "oxygens_on_one_Si": 14, "O_O_bonds": 0}, "structure_from_the_learned_potentials": {"cell_angstrom": [10.5, 10.5, 30.0], "elements": "Si O O O O O Si Si Si O O Si O O O O Si O Si O O Si Si O O O Si O O Si O O Si Si O Si O Si O O Si Si Si O O O O O Si O O O O O O O O O Si O O O Si O Si O Si O O O Si O Hf Hf Hf O O O O O O O O O O O O Hf Hf Hf O O Hf Hf Hf O Hf Hf O Hf Hf O O O O O Hf O O O Hf Hf O Hf O O O Hf O Hf O O O O O O O O Hf O O O O O O Hf Hf Hf O Hf O O O O O Nb Nb Nb O O O Nb O O O O Ge O O O O Ge O Ge O O O O O Ge", "tags": "11100010111010010101100000010100011110001100100101010010101101101001010122221122211221111112112221212121112211112111221221111222221221212221112211111111111111111111111111", "positions_angstrom": [[9.989, 5.07, 11.417], [9.187, 5.299, 10.046], [5.68, 9.014, 10.368], [1.648, 9.165, 5.863], [3.771, 7.743, 5.485], [7.476, 1.032, 6.126], [9.053, 9.792, 10.74], [8.667, 5.42, 8.539], [2.591, 7.297, 15.854], [2.21, 0.384, 13.786], [2.583, 3.841, 12.512], [5.131, 8.196, 6.272], [9.085, 4.868, 17.58], [7.151, 5.95, 8.419], [3.136, 3.356, 7.428], [3.308, 6.698, 14.53], [9.757, 3.975, 6.517], [8.812, 4.888, 12.536], [4.71, 3.02, 7.4], [4.688, 2.964, 11.542], [2.166, 3.897, 9.809], [0.182, 9.459, 6.479], [2.316, 7.725, 6.182], [6.136, 0.165, 8.148], [9.752, 8.157, 6.142], [8.655, 4.036, 7.706], [6.038, 0.501, 6.589], [3.652, 10.114, 11.54], [9.465, 2.635, 5.712], [1.783, 3.178, 11.271], [4.958, 1.707, 6.462], [1.26, 6.576, 5.762], [10.224, 6.617, 6.327], [4.322, 8.683, 11.165], [1.904, 1.54, 11.44], [5.77, 2.584, 10.416], [4.767, 5.237, 12.933], [5.891, 5.716, 7.43], [1.317, 1.88, 8.73], [0.708, 3.971, 7.234], [6.426, 10.254, 9.658], [4.169, 3.73, 12.885], [0.189, 0.71, 8.889], [9.818, 6.382, 7.898], [3.282, 8.737, 16.11], [0.458, 9.828, 8.055], [9.933, 0.17, 5.763], [7.163, 3.4, 10.712], [9.016, 1.282, 6.48], [1.365, 9.237, 11.999], [6.062, 6.858, 6.256], [10.236, 0.362, 10.386], [9.345, 1.273, 8.1], [4.539, 5.926, 8.322], [3.493, 7.726, 10.13], [2.402, 7.455, 7.792], [0.585, 6.234, 11.765], [9.585, 5.311, 5.589], [2.246, 0.118, 12.173], [4.408, 2.956, 14.309], [4.741, 8.423, 7.843], [4.538, 7.843, 12.505], [8.706, 0.676, 13.387], [5.104, 2.772, 8.945], [4.656, 6.686, 13.618], [5.697, 9.625, 5.766], [1.774, 3.389, 8.299], [0.241, 3.647, 11.381], [5.662, 4.224, 6.831], [0.986, 7.644, 15.599], [3.788, 7.325, 8.598], [7.967, 9.823, 9.587], [4.362, 4.611, 24.075], [7.862, 9.863, 24.093], [6.111, 1.946, 22.978], [7.862, 0.831, 22.701], [2.646, 7.395, 20.821], [6.119, 10.152, 20.479], [6.113, 8.569, 24.462], [4.362, 3.358, 22.49], [7.865, 8.612, 22.508], [6.125, 7.591, 20.837], [10.002, 0.038, 14.2], [6.109, 5.758, 24.508], [6.108, 0.512, 24.514], [4.245, 2.198, 18.894], [6.111, 2.462, 20.768], [2.795, 6.266, 19.048], [4.453, 8.942, 20.391], [6.123, 6.509, 19.022], [2.294, 4.484, 19.894], [4.362, 0.83, 22.693], [9.386, 6.194, 19.108], [0.794, 3.185, 20.395], [4.361, 9.865, 24.09], [0.861, 0.832, 22.694], [0.861, 4.612, 24.08], [8.001, 3.501, 20.447], [4.364, 8.61, 22.506], [6.118, 1.106, 18.918], [7.86, 4.61, 24.078], [6.646, 3.128, 13.408], [2.611, 0.515, 24.511], [7.501, 5.326, 19.894], [2.664, 0.786, 16.751], [0.875, 1.876, 18.877], [2.613, 7.201, 22.987], [9.608, 3.319, 24.454], [9.517, 2.161, 20.854], [2.588, 2.119, 20.863], [4.168, 3.453, 20.367], [0.902, 8.652, 20.328], [9.614, 8.571, 24.464], [7.928, 9.043, 20.345], [9.87, 4.596, 20.242], [6.359, 6.239, 17.074], [7.862, 6.086, 22.695], [9.611, 1.949, 22.982], [7.907, 0.048, 18.741], [9.613, 7.202, 22.988], [2.613, 5.759, 24.508], [9.574, 7.452, 20.866], [4.442, 10.228, 18.545], [0.789, 7.005, 18.98], [2.708, 9.961, 20.572], [2.613, 3.319, 24.446], [0.857, 3.359, 22.496], [9.612, 0.514, 24.515], [2.612, 1.948, 22.976], [7.861, 3.359, 22.493], [9.394, 1.956, 17.112], [9.611, 5.759, 24.508], [0.863, 6.084, 22.694], [1.165, 9.813, 18.662], [0.862, 8.609, 22.506], [9.906, 0.453, 18.363], [0.861, 9.866, 24.089], [6.112, 7.201, 22.986], [6.11, 3.317, 24.447], [2.631, 0.759, 18.987], [7.141, 3.322, 15.939], [8.412, 7.916, 15.858], [4.363, 6.084, 22.69], [2.612, 8.571, 24.46], [2.702, 6.267, 17.072], [6.055, 2.076, 14.932], [4.522, 10.184, 16.373], [1.265, 0.907, 15.357], [9.053, 2.083, 12.69], [5.979, 8.98, 16.483], [0.912, 2.552, 15.173], [9.964, 8.675, 15.228], [9.861, 7.983, 13.503], [4.679, 5.138, 19.452], [5.79, 1.24, 16.868], [7.944, 7.691, 18.835], [6.671, 7.481, 15.942], [9.764, 9.926, 20.283], [4.367, 7.62, 18.873], [9.63, 8.286, 10.714], [6.156, 1.027, 10.597], [7.934, 3.392, 12.316], [6.043, 7.016, 14.402], [0.233, 7.919, 11.989], [8.414, 10.117, 12.187], [7.454, 0.818, 14.4], [4.843, 0.411, 14.741], [7.404, 2.802, 18.644], [10.453, 10.095, 16.504], [8.353, 3.329, 17.18]]}, "structure_after_r2SCAN": {"cell_angstrom": [10.5, 10.5, 30.0], "elements": "Si O O O O O Si Si Si O O Si O O O O Si O Si O O Si Si O O O Si O O Si O O Si Si O Si O Si O O Si Si Si O O O O O Si O O O O O O O O O Si O O O Si O Si O Si O O O Si O Hf Hf Hf O O O O O O O O O O O O Hf Hf Hf O O Hf Hf Hf O Hf Hf O Hf Hf O O O O O Hf O O O Hf Hf O Hf O O O Hf O Hf O O O O O O O O Hf O O O O O O Hf Hf Hf O Hf O O O O O Nb Nb Nb O O O Nb O O O O Ge O O O O Ge O Ge O O O O O Ge", "tags": "11100010111010010101100000010100011110001100100101010010101101101001010122221122211221111112112221212121112211112111221221111222221221212221112211111111111111111111111111", "positions_angstrom": [[9.984, 5.085, 11.419], [9.186, 5.308, 10.047], [5.671, 9.029, 10.379], [1.648, 9.165, 5.863], [3.771, 7.743, 5.485], [7.476, 1.032, 6.126], [9.033, 9.806, 10.745], [8.667, 5.42, 8.539], [2.54, 7.406, 15.867], [2.188, 0.4, 13.778], [2.569, 3.858, 12.507], [5.131, 8.196, 6.272], [8.949, 5.072, 17.597], [7.151, 5.95, 8.419], [3.136, 3.356, 7.428], [3.247, 6.772, 14.554], [9.757, 3.975, 6.517], [8.804, 4.904, 12.535], [4.71, 3.02, 7.4], [4.694, 3.016, 11.539], [2.161, 3.905, 9.807], [0.182, 9.459, 6.479], [2.316, 7.725, 6.182], [6.136, 0.165, 8.148], [9.752, 8.157, 6.142], [8.655, 4.036, 7.706], [6.038, 0.501, 6.589], [3.624, 10.13, 11.522], [9.465, 2.635, 5.712], [1.772, 3.193, 11.267], [4.958, 1.707, 6.462], [1.26, 6.576, 5.762], [10.224, 6.617, 6.327], [4.305, 8.7, 11.162], [1.89, 1.556, 11.437], [5.766, 2.598, 10.413], [4.726, 5.293, 12.963], [5.891, 5.716, 7.43], [1.317, 1.88, 8.73], [0.708, 3.971, 7.234], [6.415, 10.266, 9.662], [4.154, 3.779, 12.873], [0.189, 0.71, 8.889], [9.818, 6.382, 7.898], [3.245, 8.84, 16.115], [0.458, 9.828, 8.055], [9.933, 0.17, 5.763], [7.164, 3.41, 10.694], [9.016, 1.282, 6.48], [1.35, 9.244, 11.997], [6.062, 6.858, 6.256], [10.23, 0.358, 10.387], [9.345, 1.273, 8.1], [4.539, 5.926, 8.322], [3.49, 7.73, 10.13], [2.402, 7.455, 7.792], [0.572, 6.253, 11.78], [9.585, 5.311, 5.589], [2.225, 0.132, 12.166], [4.391, 3.003, 14.299], [4.741, 8.423, 7.843], [4.498, 7.884, 12.52], [8.673, 0.709, 13.37], [5.104, 2.772, 8.945], [4.599, 6.742, 13.644], [5.697, 9.625, 5.766], [1.774, 3.389, 8.299], [0.232, 3.661, 11.378], [5.662, 4.224, 6.831], [0.942, 7.78, 15.623], [3.788, 7.325, 8.598], [7.954, 9.833, 9.589], [4.241, 4.855, 24.102], [7.741, 10.108, 24.12], [5.99, 2.191, 23.005], [7.741, 1.076, 22.728], [2.535, 7.605, 20.85], [6.008, 10.364, 20.507], [5.992, 8.813, 24.489], [4.242, 3.602, 22.517], [7.744, 8.857, 22.535], [6.014, 7.808, 20.864], [9.975, 0.07, 14.169], [5.988, 6.003, 24.534], [5.987, 0.757, 24.541], [4.134, 2.37, 18.914], [5.995, 2.672, 20.798], [2.683, 6.446, 19.085], [4.343, 9.141, 20.41], [6.006, 6.691, 19.07], [2.182, 4.654, 19.888], [4.241, 1.075, 22.72], [9.271, 6.394, 19.131], [0.684, 3.363, 20.411], [4.24, 10.11, 24.117], [0.74, 1.076, 22.721], [0.74, 4.857, 24.107], [7.889, 3.708, 20.471], [4.243, 8.855, 22.533], [6.017, 1.299, 18.936], [7.739, 4.855, 24.105], [6.634, 3.174, 13.391], [2.49, 0.759, 24.538], [7.408, 5.548, 19.964], [2.6, 0.888, 16.753], [0.769, 2.029, 18.91], [2.492, 7.445, 23.014], [9.487, 3.563, 24.48], [9.399, 2.375, 20.893], [2.474, 2.327, 20.898], [4.051, 3.631, 20.384], [0.793, 8.85, 20.339], [9.494, 8.816, 24.49], [7.82, 9.252, 20.357], [9.769, 4.776, 20.223], [6.274, 6.349, 17.136], [7.741, 6.331, 22.722], [9.49, 2.194, 23.009], [7.801, 0.243, 18.762], [9.492, 7.446, 23.015], [2.492, 6.004, 24.535], [9.453, 7.669, 20.889], [4.357, 10.389, 18.565], [0.681, 7.188, 19.02], [2.598, 10.17, 20.582], [2.492, 3.564, 24.473], [0.736, 3.603, 22.523], [9.492, 0.759, 24.542], [2.491, 2.192, 23.003], [7.74, 3.604, 22.52], [9.295, 2.164, 17.17], [9.49, 6.004, 24.535], [0.742, 6.328, 22.721], [1.072, 9.969, 18.659], [0.741, 8.854, 22.533], [9.802, 0.614, 18.339], [0.74, 10.11, 24.116], [5.991, 7.446, 23.013], [5.989, 3.561, 24.474], [2.527, 0.929, 18.97], [7.07, 3.448, 15.921], [8.349, 7.971, 15.871], [4.242, 6.328, 22.716], [2.491, 8.816, 24.487], [2.623, 6.404, 17.113], [6.039, 2.148, 14.924], [4.473, 10.291, 16.41], [1.223, 0.932, 15.333], [9.034, 2.108, 12.668], [5.932, 9.075, 16.533], [0.831, 2.561, 15.138], [9.893, 8.749, 15.223], [9.843, 8.01, 13.517], [4.567, 5.332, 19.516], [5.715, 1.368, 16.883], [7.826, 7.893, 18.853], [6.603, 7.569, 15.981], [9.665, 10.13, 20.276], [4.258, 7.804, 18.905], [9.599, 8.295, 10.736], [6.139, 1.04, 10.606], [7.923, 3.417, 12.295], [5.968, 7.085, 14.453], [0.214, 7.936, 11.998], [8.372, 10.143, 12.183], [7.438, 0.87, 14.409], [4.819, 0.483, 14.766], [7.273, 3.022, 18.663], [10.331, 10.224, 16.496], [8.236, 3.525, 17.2]]}, "run_times": ["melt and quench of 2 cells with the learned potential PET-MAD, 64 runs (170 atoms): 2,487 to 5,472 s each on 4 vCPUs (AMD EPYC, Intel Xeon).", "r²SCAN relaxation, 128 runs (170 atoms): 121 to 1,749 s each on 16 vCPUs (AMD EPYC, Intel Xeon).", "HSE06 single point, 4 runs (170 atoms): 461 to 986 s each on 16 vCPUs (AMD EPYC, Intel Xeon)."]}